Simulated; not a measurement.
{"formula": "Zr2Pd4Pt", "space_group": "C2/m", "property": "relaxed structure and formation energy", "method": {"name": "r²SCAN", "program": "our DFT code", "known_error": "On alloys and other crystals with few anions or none in our tests, it missed measured formation enthalpies by 0.05 eV per atom and volumes by 1.5% on average. Its competing phases and elements may have used any of our builds. Put on one zero, their energies agreed within 0.13 meV per atom in nine of ten, but about one magnetic run in fifty ended in another state."}, "notes": ["A learned potential took the relaxation's first steps, and DFT finished it. No distortion of lower symmetry was looked for, except any that an order of spins or orbitals brings, so the crystal may be unstable against one.", "The values with spin–orbit coupling rest on a further run, with no atom moved. All the others leave it out. In our tests on six compounds, our DFT code and VASP differed by 0.01 eV per atom on average in the coupling's effect on the formation energy.", "The hull is built from a list of measured and predicted phases of these elements, in the same method. Most of those were relaxed by a learned potential and then loosely by DFT, which in a few left the potential's cell as it was.", "In our tests the cohesive energies of 22 transition metals missed by 0.4 eV per atom on average, and a compound carries its elements' errors in proportion.", "The states at the Fermi level are averaged over about 0.1 eV.", "A label such as Pd1 counts that element's sites, in the structure's order.", "The formation energy is relative to ω-Zr (lower in r²SCAN than its usual form), fcc Pd (ferromagnetic in r²SCAN, unlike the real metal; the moments lower that metal by about 10 meV per Pd atom) and fcc Pt.", "Our list of phases has no other structure of this formula, so none was compared."], "values": {"formation_energy_eV_per_atom": -0.841, "energy_above_hull_meV_per_atom": 86, "cohesive_energy_eV_per_atom": 5.62, "band_gap_eV": 0.0, "states_at_fermi_level_per_eV_per_atom": 0.34, "unenhanced_sommerfeld_coefficient_mJ_per_K2_per_mol_of_atoms": 0.81, "density_g_per_cm3": 11.52, "volume_Å3_per_atom": 16.54, "magnetic_order": "none", "formation_energy_with_spin_orbit_eV_per_atom": -0.83, "band_gap_with_spin_orbit_eV": 0.0, "states_at_fermi_level_with_spin_orbit_per_eV_per_atom": 0.35, "dimensions_of_bonding": 3, "is_polar": false, "nearest_neighbours_Å": {"Zr–Pt": 2.76, "Zr–Pd": 2.79, "Pd–Pd": 2.81}, "neighbours": {"Zr": "2 Pt at 2.76 Å, 9 Pd at 2.79 to 2.91 Å and 1 Zr at 3.18 Å [cuboctahedron]", "Pd1": "6 Pd (3 at 2.82, 2 at 2.94 and 1 at 2.99 Å), 5 Zr (2 at 2.88, 2 at 2.89 and 1 at 2.91 Å) and 1 Pt at 2.89 Å [cuboctahedron]", "Pd2": "4 Zr (2 at 2.79, 1 at 2.81 and 1 at 2.90 Å), 5 Pd (2 at 2.81, 2 at 2.82 and 1 at 2.99 Å) and 3 Pt (2 at 2.85 and 1 at 2.89 Å) [cuboctahedron]", "Pt": "4 Zr at 2.76 Å and 8 Pd (4 at 2.85 and 4 at 2.89 Å) [cuboctahedron]"}, "shortest_distances_of_other_pairs_Å": {"Pt–Pt": 3.9}, "lowest_mixture_of_other_formulas": [{"formula": "ZrPd3", "space_group": "P6_3/mmc", "share_of_atoms": 0.727, "formation_energy_eV_per_atom": -0.847, "structure_is_from": "the Materials Project"}, {"formula": "Zr7Pt10", "space_group": "Cmce", "share_of_atoms": 0.221, "formation_energy_eV_per_atom": -1.187, "structure_is_from": "the Materials Project"}, {"formula": "ZrPd2Pt", "space_group": "Cmcm", "share_of_atoms": 0.052, "formation_energy_eV_per_atom": -0.946, "structure_is_from": "OQMD"}], "energy_above_that_mixture_meV_per_atom": 86}, "structure": {"cell": {"a": 9.207, "b": 3.902, "c": 6.487, "beta": 96.42}, "sites": [["Zr", "4i", 0.4218, 0, 0.2686], ["Pd", "4i", 0.1373, 0, 0.4235], ["Pd", "4i", 0.2861, 0, 0.8583], ["Pt", "2a", 0, 0, 0]], "relaxed_in": "r²SCAN", "before_relaxation": {"source": "a calculated one from the Alexandria database", "space_group": "C2/m", "cell": {"a": 9.251, "b": 3.965, "c": 6.508, "beta": 96.57}, "sites": [["Zr", "4i", 0.4221, 0, 0.2688], ["Pd", "4i", 0.1379, 0, 0.4239], ["Pd", "4i", 0.2862, 0, 0.8579], ["Pt", "2a", 0, 0, 0]]}}, "notes_on_the_results": {"notes": ["No lower state came from starting with parallel spins."]}, "run_times": {"relaxation_and_ground_state": ["The learned potential PET-MAD, first guess at the structure, which DFT may not use (7 atoms): 10 s on 4 vCPUs (Intel Xeon).", "Our DFT code, r²SCAN single point, 4 runs (7 atoms): from 10 s (72 k-points, spin-polarised) to 18 s (288 k-points, spin-polarised, light settings) on 4 vCPUs (AMD EPYC), summing to 49 s.", "Our DFT code, r²SCAN single point (7 atoms, 784 k-points): 12 s on 16 vCPUs (AMD EPYC).", "Our DFT code, r²SCAN relaxation, 2 runs (7 atoms, 5 steps): 10 s (360 k-points) and 17 s (784 k-points) on 16 vCPUs (AMD EPYC).", "Our DFT code, r²SCAN single point with band energies (7 atoms, 400 k-points, bands at 533 k-points): 12 s on 16 vCPUs (AMD EPYC).", "Our DFT code, r²SCAN single point with density of states (7 atoms, 192 k-points, 1,536-point k-mesh for the density of states): 8 s on 16 vCPUs (AMD EPYC).", "Our DFT code, r²SCAN+SOC single point with density of states (7 atoms, 192 k-points, 1,536-point k-mesh for the density of states): 32 s on 16 vCPUs (AMD EPYC).", "Together these used 28 vCPU-minutes."]}}